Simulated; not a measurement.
{"formula": "Er4OsBr4", "space_group": "C2/c", "property": "relaxed structure and formation energy", "method": {"name": "r²SCAN+rVV10", "program": "our DFT code"}, "notes": ["A learned potential took the relaxation's first steps, and DFT finished it. No distortion of lower symmetry was looked for, except any that an order of spins or orbitals brings, so the crystal may be unstable against one.", "The values with spin–orbit coupling rest on a further run, with no atom moved. All the others leave it out.", "The hull is built from a list of measured and predicted phases of these elements, in the same method. Most of those were relaxed by a learned potential and then loosely by DFT, which in a few left the potential's cell as it was.", "A label such as Er1 counts that element's sites, in the structure's order.", "Our list of phases has no other structure of this formula, so none was compared.", "The relaxed crystal is itself among the listed phases, one from the Materials Project.", "Er is calculated as trivalent, with its 4f electrons held in the core, so their moment and levels are left out. Its PAW file is pslibrary's, regenerated with an added f projector that was set by agreement with VASP.", "Holding 4f in the core leaves false steps in formation energy from one lanthanide to the next. The energy above the hull mostly cancels these steps. A frozen 4f shell overstates the lanthanides' contraction. In our r²SCAN tests against measured cells, insulators' volumes were typically 2% too large with Pr or Nd and 1 to 2% too small with Dy to Tm, against 0.5% too large with Y, La or Lu.", "With spin–orbit coupling a gap in r²SCAN+rVV10 is usually too narrow, so it needn't be nearer the real one than the gap without.", "Its values with spin–orbit coupling are our DFT code's without it, plus the changes that VASP finds in r²SCAN, since our DFT code can't add it with our PAW files that hold 4f electrons in the core."], "caution": "Some of these results are doubtful; see the notes after them.", "structure": {"cell": {"a": 12.355, "b": 12.25, "c": 6.475, "beta": 90.95}, "sites": [["Er", "8f", 0.0762, 0.1753, 0.49], ["Er", "8f", 0.1743, 0.0761, 0.0102], ["Os", "4e", 0, 0.9942, 0.25], ["Br", "8f", 0.1184, 0.3045, 0.0938], ["Br", "8f", 0.1926, 0.3884, 0.5956]], "relaxed_in": "r²SCAN+rVV10", "before_relaxation": {"source": "a calculated one from the Materials Project", "space_group": "C2/c", "cell": {"a": 12.503, "b": 12.35, "c": 6.507, "beta": 90.78}, "sites": [["Er", "8f", 0.075, 0.1744, 0.4889], ["Er", "8f", 0.1729, 0.0753, 0.0095], ["Os", "4e", 0, 0.9943, 0.25], ["Br", "8f", 0.1189, 0.3029, 0.0941], ["Br", "8f", 0.1956, 0.3877, 0.5965]]}}, "values": {"formation_energy_eV_per_atom": -1.486, "energy_above_hull_meV_per_atom": 0, "band_gap_eV": 0.93, "gap_is_direct": false, "least_direct_gap_eV": 0.95, "density_g_per_cm3": 7.99, "volume_Å3_per_atom": 27.22, "magnetic_order_without_4f_moments": "none", "formation_energy_with_spin_orbit_eV_per_atom": -1.483, "band_gap_with_spin_orbit_eV": 0.77, "least_direct_gap_with_spin_orbit_eV": 0.81, "dimensions_of_bonding": 3, "is_polar": false, "nearest_neighbours_Å": {"Er–Os": 2.84, "Er–Br": 2.91}, "neighbours": {"Er1": "2 Os at 2.84 and 2.86 Å, 4 Br at 2.92 to 3.07 Å and 4 Er at 3.31 to 3.61 Å", "Er2": "2 Os at 2.85 and 2.86 Å, 4 Br (1 at 2.91, 1 at 2.93 and 2 at 3.04 Å) and 3 Er (1 at 3.31, 1 at 3.33 and 1 at 3.57 Å)", "Os": "8 Er (2 at 2.84, 2 at 2.85 and 4 at 2.86 Å) and 2 Os at 3.24 Å", "Br1": "4 Er at 2.92 to 3.07 Å", "Br2": "4 Er at 2.91 to 3.05 Å"}, "lowest_mixture_of_other_formulas": [{"formula": "Er6OsBr10", "space_group": "P-1", "share_of_atoms": 0.756, "formation_energy_eV_per_atom": -1.756, "structure_is_by_analogy": true}, {"formula": "Er5Os2", "space_group": "C2/c", "share_of_atoms": 0.156, "formation_energy_eV_per_atom": -0.332, "structure_is_by_analogy": true}, {"formula": "Er3Os", "space_group": "Pnma", "share_of_atoms": 0.089, "formation_energy_eV_per_atom": -0.317, "structure_is_from": "the Materials Project"}], "energy_above_that_mixture_meV_per_atom": -79}, "notes_on_the_results": {"notes": ["Through its 4 Br, Er1 shares edges with 3 Er, and corners with 6 Er (Er–Br–Er 68 to 156°). Through its 4 Br, Er2 shares edges with 2 Er, and corners with 8 Er (Er–Br–Er 68 to 156°). That count leaves out Os.", "The formation energy is relative to hcp Er (taken without spin, though weak 5d moments would lower that metal by about 20 meV per atom in r²SCAN with 4f frozen), hcp Os and solid Br₂.", "No lower state came from starting with parallel or opposed spins.", "The band gap is indirect, from the zone-boundary point k = (1, 0, 0) to a point near k = (0.44, 0, 0.02). At their nearest, the two edges' k-points lie 0.28 Å⁻¹ apart. The least direct gap lies at a point near k = (0.55, 0, 0). Here k is in the reciprocal axes of the conventional cell.", "In VASP's r²SCAN, the gap with spin–orbit coupling is 0.79 eV, against 0.95 eV without it. Its band edges weren't searched for again with spin–orbit coupling, so its gap with that may be too wide.", "At its size, the gap in r²SCAN+rVV10 is typically 20 to 40% too narrow, by our tests, and can be under half the real one."], "on_the_method": {"known_error": "On compounds with a large volume per atom in our tests, it missed measured formation enthalpies by 0.06 eV per atom and volumes by 1.7% on average. Its competing phases and elements may have used any of our builds. Put on one zero, their energies agreed within 0.13 meV per atom in nine of ten, but about one magnetic run in fifty ended in another state."}}, "run_times": {"relaxation_and_ground_state": ["The learned potential PET-OMat, first guess at the structure, which DFT may not use (18 atoms): 8 s on 4 vCPUs (AMD EPYC).", "Our DFT code, r²SCAN+rVV10 single point, 4 runs (18 atoms): from 15 s (24 k-points, spin-polarised) to 28 s (96 k-points) on 16 vCPUs (Intel Xeon), summing to 86 s.", "Our DFT code, r²SCAN+rVV10 single point (18 atoms, 24 k-points, light settings): 22 s on 4 vCPUs (Intel Xeon).", "Our DFT code, r²SCAN+rVV10 relaxation (18 atoms, 40 k-points, 5 steps): 17 s on 16 vCPUs (Intel Xeon).", "Our DFT code, r²SCAN+rVV10 single point with band energies, 3 runs (18 atoms, 48 k-points): from 14 s (bands at 31 k-points) to 59 s (bands at 84 k-points) on 16 vCPUs (Intel Xeon), summing to 1.8 min."]}}